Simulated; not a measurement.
{"formula": "TbPO4", "space_group": "I4_1/amd", "property": "the electronic and static permittivities, Born charges and optical vibrations at Γ", "method": {"name": "the dielectric response, starting from the crystal as relaxed in BLYP", "program": "our DFT code", "run_in": "BLYP", "as_run": ["Our DFT code calculated the response to a field and the vibrations at Γ by perturbation theory in BLYP, for the relaxed crystal."], "by_quantity": ["birefringence: BLYP, of the electrons alone, at long wavelengths; in size", "refractive index: BLYP, of the electrons alone, at long wavelengths"], "in_general": "Perturbation theory gives the electronic permittivity and, except in most magnets, the Born charges. Where it can't take the ground state's functional, another stands in. Harmonic vibrations give the ions' part. Against measurements, r²SCAN's electronic permittivity was typically 5% off (HSE06's 2%), at worst 31% high or 66% low, and the top frequency 3%. Across 120 crystals, r²SCAN's static permittivity was typically 4% off below 20, and 21% above. Our DFT code gives the electrons' response and force constants. A repeat uses VASP. Our own scripts take slopes where runs give only forces or Berry phases, impose symmetry and sum rules, find the modes, and apply Gonze and Lee's formulas.", "caveats": ["Our PAW files hold the 4f electrons of Tb in the core, as those of a trivalent ion, so its 4f moments and levels are left out unless a method treats that shell by name."]}, "notes": ["Our DFT code calculated the response to a field and the vibrations at Γ by perturbation theory in BLYP, for the relaxed crystal."], "structure": {"origin_choice": 2, "cell": {"a": 7.057, "c": 6.141}, "sites": [["Tb", "4a", 0, 0.75, 0.125], ["P", "4b", 0, 0.25, 0.375], ["O", "16h", 0, 0.0773, 0.2162]], "relaxed_in": "BLYP", "starting_structure": "a measured one from the Crystallography Open Database"}, "values": {"electronic_permittivity": 3.23, "static_permittivity": 9.5, "refractive_index": 1.798, "birefringence": 0.118, "lowest_optical_vibration_at_Γ_in_cm⁻¹": 126, "highest_vibration_at_Γ_without_the_longitudinal_shift_in_cm⁻¹": 984, "highest_vibration_at_Γ_with_the_longitudinal_shift_in_cm⁻¹": 1112}, "notes_on_the_results": {"notes": ["Electronic permittivity ε∞, with the ions held: 3.09 in the plane of a and b and 3.52 along c, with a mean of 3.23. Well below the gap and above the vibrations, the mean gives a refractive index of 1.798, and the birefringence is 0.118, with the higher index for a field along c.", "Born charges in e, as means over directions: Tb +3.97, P +3.73 (principal values +3.35, +3.35 and +4.49), O −1.92 (principal values −2.95, −1.80 and −1.02).", "Static permittivity, with the ions free and the cell held: 9.14 in the plane of a and b and 10.2 along c, with a mean of 9.50. Of the 6.27 that the ions add to the mean, 3.22 comes from the vibration at 178 cm⁻¹ (kinetic energy 46% O, 36% Tb and 17% P), 1.82 from that at 250 cm⁻¹ (54% O and 36% Tb) and 0.56 from that at 917 cm⁻¹ (57% O and 43% P). The polar vibrations' mean frequency, weighted by what each adds and taken over inverse squares, is 217 cm⁻¹.", "Optical vibrations at Γ, without the longitudinal shift, run from 126 to 984 cm⁻¹, and number 33. The lowest one's kinetic energy is 80% Tb and 12% O, and the highest one's 54% O and 46% P. With the field that a long polar wave brings, the highest frequency in any direction is 1112 cm⁻¹."]}, "run_times": {"this_calculation": ["Our DFT code, BLYP DFPT Γ-point phonons, permittivity and Born charges with their ground state (12 atoms, 4×4×4 k-mesh): 2.5 min on 4 vCPUs (AMD EPYC)."]}}